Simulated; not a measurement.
{"formula": "CuInTe2", "space_group": "I-42d", "property": "the gap and the moments in HISS, a hybrid with two range separations", "method": {"name": "a middle-range hybrid, starting from the crystal as relaxed in r²SCAN+rVV10", "program": "dft", "run_in": "HISS", "in_general": "HISS has exact exchange only at middle range (Lucero et al., 2012). Spin–orbit coupling and zero-point motion are left out. Allowing for those, in our tests it usually beat HSE06 in main-group semiconductors above 1.5 eV (tetrahedral ones mostly within 0.3), copper and silver halides, and wide-gap ionic crystals, though there it stays too narrow. Narrower gaps were too wide, and transition-metal oxides' by up to 3 eV. The DFT code gives the levels and the moments, and our own scripts find the band edges among them.", "caveats": ["Spin–orbit coupling, which is left out, may narrow this gap. In our tests on 257 tellurides, pooled over methods from PBE and r²SCAN to hybrids and G₀W₀, it took 0.2 eV off the gap in the median, and up to 0.6.", "The authors of HISS fitted its three parameters partly to the band gaps of a small set of solids, and this crystal may have been among them."]}, "notes": ["The DFT code calculated the crystal as relaxed in r²SCAN+rVV10, with no atom moved, in HISS, which has exact exchange only at middle range, on PBE: at most 36%, where two electrons are 0.8 Å apart, and none where they meet or are far apart."], "structure": {"cell": {"a": 6.199, "c": 12.415}, "sites": [["Cu", "4a", 0, 0, 0], ["In", "4b", 0, 0, 0.5], ["Te", "8d", 0.2156, 0.25, 0.125]], "relaxed_in": "r²SCAN+rVV10", "starting_structure": "a measured one from the Crystallography Open Database"}, "values": {"band_gap_by_HISS_in_eV": 1.36, "excess_of_the_least_direct_gap_over_the_band_gap_by_HISS_in_eV": 0}, "notes_on_the_results": {"notes": ["Band gap (HISS): 1.36 eV, direct, at Γ. Spin–orbit coupling, which is left out, may narrow this gap. In our tests on 257 tellurides, pooled over methods from PBE and r²SCAN to hybrids and G₀W₀, it took 0.2 eV off the gap in the median, and up to 0.6. r²SCAN+rVV10's own gap is 0.46 eV, and direct."]}, "run_times": {"this_calculation": ["HISS single point with band energies (8 atoms, 75 k-points, bands at 1 k-point): 56 s on 16 vCPUs (Intel Xeon)."]}}